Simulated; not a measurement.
{"formula": "BaMgCdCl6", "space_group": "P-31c", "property": "electric field gradients and quadrupole couplings", "method": {"name": "r²SCAN+rVV10", "program": "dft", "known_error": "In our tests on 74 crystals, 83 quadrupole couplings of various elements lay typically 10% from the measured ones, and within 25% four times in five, though small ones can be far off."}, "notes": ["The gradients are for atoms at rest. Vzz is the tensor's principal value of largest size. A coupling is the size of eQVzz/h, for the isotope's tabulated quadrupole moment Q (Stone, IAEA, INDC(NDS)-0833, 2021).", "The remaining notes are on the crystal's structure and ground state.", "The gap of a halide in r²SCAN+rVV10 is typically 25 to 35% too narrow, by our tests."], "values": {"sites": {"Ba": {"Vzz_1e21_V_per_m2": -2.48, "asymmetry": 0.0, "isotope": "137Ba", "quadrupole_coupling_size_MHz": 14.1, "highest_NQR_line_MHz": 7.07}, "Mg": {"Vzz_1e21_V_per_m2": -0.072, "asymmetry": 0.0, "isotope": "25Mg", "quadrupole_coupling_size_MHz": 0.346, "highest_NQR_line_MHz": 0.104}, "Cd": {"Vzz_1e21_V_per_m2": 0.68, "asymmetry": 0.0}, "Cl": {"Vzz_1e21_V_per_m2": -6.17, "asymmetry": 0.42, "Vzz_axis": "at 86° to its shortest bond (to Mg)", "isotope": "35Cl", "quadrupole_coupling_size_MHz": 12.2, "highest_NQR_line_MHz": 6.27}}}, "structure": {"cell": {"a": 6.657, "c": 13.11}, "sites": [["Ba", "2b", 0, 0, 0], ["Mg", "2c", "1/3", "2/3", 0.25], ["Cd", "2d", "2/3", "1/3", 0.25], ["Cl", "12i", 0.0133, 0.3775, 0.1385]], "relaxed_in": "r²SCAN+rVV10", "starting_structure": "a calculated one from the Alexandria database"}, "ground_state": {"method": "r²SCAN+rVV10", "program": "dft", "energy_above_hull_meV_per_atom": 41, "magnetic_order": "none"}, "notes_on_the_results": {"notes": ["By Löwdin's projections, Cl's p orbital along the axis of Vzz holds 1.94 electrons, and the two across it 1.86 each on average. These counts move charge from anions to cations, so they compare only between sites with like neighbours, and to about 0.03 electron. In our tests an imbalance of under 0.2 electron followed the gradient poorly."]}, "run_times": {"this_property": ["r²SCAN+rVV10 single point with electric field gradients (18 atoms, 108 k-points): 15 s on 16 vCPUs (Intel Xeon).", "r²SCAN+rVV10 single point (18 atoms, 108 k-points): 23 s on 16 vCPUs (Intel Xeon).", "Together these used 10 vCPU-minutes."]}}